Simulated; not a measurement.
{"formula": "GeSi", "space_group": "F-43m", "property": "a dopant's or impurity's charge states, levels and formation energy", "of": {"defect": "interstitial Zn"}, "series": ["Guests between the atoms in GeSi (F-43m)", "Zn between the atoms in different crystals"], "results": {"r²SCAN": {"method": {"name": "r²SCAN supercell at one k-point, searched from several starting structures in PBEsol, corrected for its size, and set against HSE06's band edges, with the energies of the states that are stable or nearly so from a larger supercell of 128 atoms at four k-points", "program": "VASP 6.6.1 for the supercells and the alignment of the band edges, and our DFT code for the host's permittivities, gap in HSE06 and competing phases, with our own scripts for the search, the relaxations and the size correction", "known_error": "As it's run here, against 10 measured levels of interstitials (all in Si or Ge), this method was 0.08 eV off on average, or 7% of the gap (18% at worst), where guessing mid-gap is 27% off. Any that it didn't find in the gap (2) count as at its edge. That passed our mark. The tests of the method as it's run here weren't blind: the calculation, and our rules for which values count, were refined after results on those cases had been seen, though nothing was fitted to them. Formation energies were checked only for 8 interstitial 3d metals in Si, and were 0.43 eV (16%) from measured ones on average, and mostly too low.", "formation_energies": "They are VASP's, all lowered by 0.03 eV, which is our DFT code's difference from it on single points at a charge of 0, each with its own elements. That is because VASP's PAW files here are lighter."}, "values": {"host_band_gap_in_HSE06_eV": 1.09, "stable_charges": null, "transition_levels": [{"charges": "+2/+1", "above_valence_band_eV": null, "below_conduction_band_eV": null}, {"charges": "+1/0", "above_valence_band_eV": null, "below_conduction_band_eV": null}], "formation_energy_with_fermi_level_at_valence_band_top_eV": {"+2": 1.96, "+1": null, "0": 2.51}, "formation_energy_with_fermi_level_in_mid_gap_eV": null, "growth_for_these_energies": {"favours_the_defect": "most", "chemical_potentials_from_elements_at_0_K_eV": {"Zn": 0.0}, "in_equilibrium_with": ["elemental Zn"]}, "unpaired_electrons": {"+2": 0, "+1": 1, "0": 0}}, "bader_charges": {"method": "Bader's partition of r²SCAN's density in our DFT code, on VASP's structures and spins, in units of e. They are usually much smaller than formal charges.", "by_the_cell's_charge": {"+2": {"guest": 0.57, "nearest_neighbours": [{"element": "Ge", "count": 6, "mean_charge": -0.32, "in_the_perfect_crystal": -0.34}, {"element": "Si", "count": 4, "mean_charge": 0.13, "in_the_perfect_crystal": 0.34}]}, "0": {"guest": 0.11, "nearest_neighbours": [{"element": "Ge", "count": 6, "mean_charge": -0.32, "in_the_perfect_crystal": -0.34}, {"element": "Si", "count": 4, "mean_charge": 0.23, "in_the_perfect_crystal": 0.34}]}}}, "second_code": {"method": "Our DFT code repeated the stable states in r²SCAN as single points on VASP's structures and spins, with its own PAW files and its own energies of the elements. It then searched each for a lower electronic state, with the spin free and the atoms held. The structures, the band edges, any change in a larger supercell and any hydrogen-like estimate are taken from the first calculation, so those aren't checked. For a localised carrier only the closed shell at its structure was repeated, since its energy is taken from that.", "search_by_charge": {"+2": "It found no state more than 0.05 eV lower.", "0": "It found no state more than 0.05 eV lower."}}}, "HSE06": {"method": {"name": "HSE06 supercell at one k-point, with the atoms relaxed from where r²SCAN left them after a search in PBEsol, and corrected for its size, with r²SCAN's changes of energy in a larger supercell of 128 atoms at four k-points", "program": "Our DFT code, after the semilocal runs in VASP 6.6.1, with our own scripts for the search, the relaxations and the size correction", "known_error": "As it's run here, against 9 measured levels of interstitials (all in Si or Ge), this method was 0.13 eV off on average, or 12% of the gap (28% at worst), where guessing mid-gap is 26% off. Any that it didn't find in the gap (2) count as at its edge. That missed our pass mark, since it lacked over a fifth of the levels. It gave no value for 1 more. The tests of the method as it's run here weren't blind: the calculation, and our rules for which values count, were refined after results on those cases had been seen, though nothing was fitted to them."}, "values": {"host_band_gap_eV": 1.09, "stable_charges": [2, 1, 0], "further_charges_may_be_stable": true, "transition_levels": [{"charges": "+2/+1", "above_valence_band_eV": 0.17, "below_conduction_band_eV": 0.92}, {"charges": "+1/0", "above_valence_band_eV": 0.55, "below_conduction_band_eV": 0.55}], "capture_of_a_carrier": {"charge_before": 1, "captures": "electron", "zero_phonon_line_eV": 0.55, "relaxation_energy_eV": 0.04, "mean_phonon_energy_meV": null, "huang_rhys_factor": null, "classical_barrier_to_nonradiative_capture_eV": null, "emission_peak_if_radiative_eV": 0.5, "emission_width_at_300_K_eV": 0.11}}}, "DD-RSH-CAM": {"method": {"name": "DD-RSH-CAM supercell at one k-point, with the atoms relaxed from where r²SCAN left them after a search in PBEsol, and corrected for its size, with r²SCAN's changes of energy in a larger supercell of 128 atoms at four k-points", "program": "Our DFT code, after the semilocal runs in VASP 6.6.1, with our own scripts for the search, the relaxations and the size correction", "known_error": "As it's run here, against 9 measured levels of interstitials (all in Si or Ge), this method was 0.23 eV off on average, or 20% of the gap (54% at worst), and mostly too high, where guessing mid-gap is 26% off. Any that it didn't find in the gap (2) count as at its edge. That missed our pass mark, since it lacked over a fifth of the levels. It gave no value for 1 more. The tests of the method as it's run here weren't blind: the calculation, and our rules for which values count, were refined after results on those cases had been seen, though nothing was fitted to them."}, "values": {"host_band_gap_eV": 1.01, "stable_charges": [2, 1, 0], "further_charges_may_be_stable": true, "transition_levels": [{"charges": "+2/+1", "above_valence_band_eV": 0.18, "below_conduction_band_eV": 0.83}, {"charges": "+1/0", "above_valence_band_eV": 0.53, "below_conduction_band_eV": 0.47}], "capture_of_a_carrier": {"charge_before": 0, "captures": "hole", "zero_phonon_line_eV": 0.53, "relaxation_energy_eV": 0.04, "mean_phonon_energy_meV": null, "huang_rhys_factor": null, "classical_barrier_to_nonradiative_capture_eV": null, "emission_peak_if_radiative_eV": 0.49, "emission_width_at_300_K_eV": 0.11}}}}, "agreement": "The functionals HSE06 and DD-RSH-CAM agree that this defect can turn positive (a donor level), and that it is stable at a charge of +2, +1 and 0. A level counts here however deep it is, and needn't dope the crystal. Further charges may be stable in each. The defect has no settled list of charges in r²SCAN. Of the levels that can be compared, (+2/+1) differs most: HSE06 and DD-RSH-CAM put it 16% and 18% of the way up their gaps, and differ by 2% of the gap. Levels that aren't settled in r²SCAN are left out of this comparison, and may differ more. These results aren't independent: the hybrids start from r²SCAN's structures and spins, or from each other's, and try no other charge, and r²SCAN takes HSE06's band edges.", "formation_energy_from_the_elements_in_mid_gap": {"about": "The guest comes from its element at 0 K, and any atom that it replaces returns to its own, so no compound limits their chemical potentials. The Fermi level is in the middle of HSE06's gap, and each method has its own lowest charge there. The elements have r²SCAN's structures and magnetic orders in each method, but for weak moments and moves worth under 0.05 eV, and any change that r²SCAN found in a larger supercell is added in each. Unless it's noted otherwise, the r²SCAN and rev-vdW-DF2 values are VASP's, shifted by our DFT code's difference from it on single points in r²SCAN. The HSE06 value comes from the same code and supercells as its levels, with no dispersion forces. The rev-vdW-DF2 value comes from single points in VASP on r²SCAN's structures and spins, at each charge within 0.5 eV of the lowest in r²SCAN. HSE06's and rev-vdW-DF2's formation energies haven't been checked against measurements.", "r²SCAN": {"no_value": "It isn't settled in this method."}, "HSE06": {"program": "our DFT code", "charge": 0, "energy_eV": 2.65, "by_charge_with_fermi_level_at_valence_band_top_eV": {"+2": 1.93, "+1": 2.1, "0": 2.65}}, "rev-vdW-DF2": {"no_value": "It isn't settled in this method."}}, "explaining_quantities": {"about": "These are for the first supercell, and the charges that came out stable, except those whose energy is only an estimate. Each functional relaxes from the last one's structure, and stops once it's predicted to gain under 8 meV more (16 in r²SCAN, after its first step), so distances may be a few hundredths of an Å off its own minimum, or still the last one's. One k-point can split bonds that should be equal, by as much as 6% for a soft centre in a narrow gap, and so a splitting of that size doesn't show a real distortion. A guest's move off its site may be false too. Orbitals are Kohn–Sham ones at the supercell's one k-point, which misses the band edges, and count from that functional's own valence-band top with no correction for the cell's charge, so they aren't transition levels. The nearest atoms needn't all be bonded.", "host_band_edges_on_r²SCAN's_structure_with_the_mean_potentials_aligned": {"r²SCAN": {"valence_band_top_eV": 0.0, "conduction_band_bottom_eV": 0.78}, "HSE06": {"valence_band_top_eV": -0.21, "conduction_band_bottom_eV": 0.89}}, "host_static_permittivity_in_r²SCAN_principal_values": [13.0, 13.0, 13.0], "r²SCAN": {"moments_and_shares": "within VASP's atomic spheres", "by_charge": {"+2": {"is_settled": false, "no_atom_moved_in_this_functional": true, "nearest_atoms_Å": {"Si": [2.49, 2.49, 2.5, 2.5], "Ge": [2.76, 2.78, 2.79, 2.86, 2.86, 2.88]}, "largest_move_of_a_host_atom_Å": 0.13, "the_cell's_moment_μB": 0, "highest_filled_orbital": {"eV": -0.27, "percent_on_the_guest": 0}, "lowest_empty_orbital": {"eV": 0.23, "percent_on_the_guest": 30}}, "+1": {"is_settled": false, "nearest_atoms_Å": {"Si": [2.46, 2.47, 2.47, 2.49], "Ge": [2.79, 2.79, 2.8, 2.85, 2.85, 2.86]}, "largest_move_of_a_host_atom_Å": 0.1, "percent_of_the_trapped_carrier_on_the_guest": 30}, "0": {"is_settled": false, "no_atom_moved_in_this_functional": true, "nearest_atoms_Å": {"Si": [2.45, 2.45, 2.46, 2.48], "Ge": [2.79, 2.8, 2.82, 2.82, 2.83, 2.84]}, "largest_move_of_a_host_atom_Å": 0.08, "the_cell's_moment_μB": 0, "highest_filled_orbital": {"eV": 0.39, "percent_on_the_guest": 30}, "lowest_empty_orbital": {"eV": 1.17, "percent_on_the_guest": 4}}}}, "HSE06": {"moments_and_shares": "Hirshfeld's and Voronoi's, in our DFT code", "by_charge": {"+2": {"nearest_atoms_Å": {"Si": [2.5, 2.5, 2.5, 2.51], "Ge": [2.78, 2.78, 2.8, 2.86, 2.87, 2.87]}, "largest_move_of_a_host_atom_Å": 0.13, "the_cell's_moment_μB": 0, "highest_filled_orbital": {"eV": -0.34, "percent_on_the_guest": 0}, "lowest_empty_orbital": {"eV": 0.65, "percent_on_the_guest": 19}}, "+1": {"nearest_atoms_Å": {"Si": [2.48, 2.49, 2.49, 2.5], "Ge": [2.79, 2.79, 2.8, 2.84, 2.84, 2.85]}, "largest_move_of_a_host_atom_Å": 0.11, "the_cell's_moment_μB": 1, "moment_on_the_guest_μB": 0.19, "highest_filled_orbital": {"eV": 0.36, "percent_on_the_guest": 19}, "lowest_empty_orbital": {"eV": 0.87, "percent_on_the_guest": 18}}, "0": {"no_atom_moved_in_this_functional": true, "nearest_atoms_Å": {"Si": [2.45, 2.45, 2.46, 2.48], "Ge": [2.79, 2.8, 2.82, 2.82, 2.83, 2.84]}, "largest_move_of_a_host_atom_Å": 0.08, "the_cell's_moment_μB": 0, "highest_filled_orbital": {"eV": 0.55, "percent_on_the_guest": 18}, "lowest_empty_orbital": {"eV": 1.51, "percent_on_the_guest": 2}}}}, "DD-RSH-CAM": {"moments_and_shares": "Hirshfeld's and Voronoi's, in our DFT code", "by_charge": {"+2": {"nearest_atoms_Å": {"Si": [2.5, 2.51, 2.51, 2.52], "Ge": [2.78, 2.78, 2.8, 2.86, 2.87, 2.87]}, "largest_move_of_a_host_atom_Å": 0.14, "the_cell's_moment_μB": 0, "highest_filled_orbital": {"eV": -0.32, "percent_on_the_guest": 0}, "lowest_empty_orbital": {"eV": 0.66, "percent_on_the_guest": 18}}, "+1": {"nearest_atoms_Å": {"Si": [2.49, 2.5, 2.5, 2.51], "Ge": [2.79, 2.79, 2.8, 2.84, 2.84, 2.85]}, "largest_move_of_a_host_atom_Å": 0.12, "the_cell's_moment_μB": 1, "moment_on_the_guest_μB": 0.18, "highest_filled_orbital": {"eV": 0.36, "percent_on_the_guest": 18}, "lowest_empty_orbital": {"eV": 0.86, "percent_on_the_guest": 17}}, "0": {"nearest_atoms_Å": {"Si": [2.47, 2.47, 2.48, 2.49], "Ge": [2.78, 2.81, 2.82, 2.82, 2.83, 2.85]}, "largest_move_of_a_host_atom_Å": 0.09, "the_cell's_moment_μB": 0, "highest_filled_orbital": {"eV": 0.54, "percent_on_the_guest": 17}, "lowest_empty_orbital": {"eV": 1.42, "percent_on_the_guest": 2}}}}}, "structure": {"host": {"relaxed_in": "r²SCAN", "relaxed_by": "our DFT code", "cell": {"a": 5.547}, "sites": [["Ge", "4a", 0, 0, 0], ["Si", "4c", 0.25, 0.25, 0.25]], "starting_structure": "a calculated one from the Materials Project"}, "defect_in_r²SCAN": {"supercell_vectors_Å": [[-8.32, 0.0, 8.32], [0.0, 8.32, 8.32], [-8.32, 8.32, 0.0]], "the_16_nearest_atoms_from_the_guest_by_charge_Å": {"+2, not settled": [["Si", -1.45, 1.45, 1.42], ["Si", 1.4, -1.41, 1.5], ["Si", -1.51, -1.4, -1.41], ["Si", 1.4, 1.5, -1.42], ["Ge", 2.76, 0.05, 0.05], ["Ge", -0.05, -2.78, 0.03], ["Ge", -0.06, 0.06, -2.79], ["Ge", -0.03, 0.03, 2.86], ["Ge", -0.03, 2.86, 0.0], ["Ge", -2.88, 0.04, 0.01], ["Si", 4.11, -1.35, -1.36], ["Si", 1.36, -4.12, -1.37], ["Si", 1.35, -1.35, -4.13], ["Si", -1.45, -4.13, 1.43], ["Si", 4.12, 1.46, 1.44], ["Si", -1.47, 1.46, -4.15]], "+1, not settled": [["Si", 1.39, 1.47, -1.4], ["Si", -1.48, -1.39, -1.42], ["Si", 1.41, -1.4, 1.48], ["Si", -1.44, 1.45, 1.43], ["Ge", 2.79, 0.03, 0.03], ["Ge", -0.04, -2.79, 0.03], ["Ge", -0.05, 0.04, -2.8], ["Ge", -0.03, 0.03, 2.85], ["Ge", -0.03, 2.85, 0.01], ["Ge", -2.86, 0.03, 0.01], ["Si", 1.36, -4.13, -1.37], ["Si", 4.14, -1.36, -1.37], ["Si", 1.35, -1.36, -4.15], ["Si", -1.44, -4.13, 1.43], ["Si", 4.13, 1.44, 1.43], ["Si", -1.44, 1.44, -4.15]], "0, not settled": [["Si", -1.41, 1.41, 1.42], ["Si", 1.43, 1.4, -1.42], ["Si", -1.41, -1.43, -1.43], ["Si", 1.44, -1.43, 1.42], ["Ge", 0.01, 2.79, 0.0], ["Ge", -2.8, -0.02, 0.01], ["Ge", 0.0, -0.03, 2.82], ["Ge", 0.02, -0.03, -2.82], ["Ge", 2.83, -0.03, -0.01], ["Ge", 0.01, -2.84, 0.0], ["Si", -1.38, 4.15, -1.39], ["Si", -4.16, 1.38, -1.39], ["Si", 1.41, 4.16, 1.39], ["Si", -1.38, 1.37, -4.17], ["Si", 1.4, 1.37, 4.17], ["Si", -4.17, -1.41, 1.39]]}}}, "notes": {"on all the methods": ["Charges from +2 to 0 were calculated, in a supercell of 54 atoms whose images lie 11.8 Å apart. There, at one mean-value k-point, away from Γ, VASP relaxed 44 defect structures with PBEsol, and then, with r²SCAN, the best at each charge that the defect held. A relaxation stops, often at its first step in the second functional, once it is predicted to gain under 4 meV more in the first or 8 meV in the second (16 after its first step), and that gain is counted. One that runs out of steps may have up to 50 meV left. The size correction (after Kumagai and Oba) uses a static permittivity of 13.0. Of the structures in PBEsol, 36 began from random places, at charges of +2, +1 and 0, and one of these came to no usable end. Where PBEsol left other forms near the best there, the lowest few were relaxed in r²SCAN too. That stage found no clearly lower state that is counted.", "Only its likeliest places and some random ones were calculated, so a lower one may have been missed.", "A guest that takes a host atom's site, and leaves that atom between the others, can count as this defect too, but the search often misses such forms. The values aren't compared with those of the two as separate defects, which may cost less.", "Only the nearest neighbours are listed, so longer bonds may be left out.", "Every value leaves out spin–orbit coupling, which in r²SCAN narrows the host's gap by 0.06 eV (7%).", "The host was relaxed with its symmetry kept. On a coarser k-mesh that both codes took, VASP's gap with the supercell's PAW files differs from our DFT code's in HSE06 by +0.009 eV (+0.9%), and in DD-RSH-CAM by +0.058 eV (+5.8%). The conduction-band bottom is set by our DFT code's gap, so depths below it from VASP's cells would change by as much against VASP's own.", "DD-RSH-CAM's share of exact exchange comes from the electronic permittivity in r²SCAN, and wasn't made self-consistent. Fitted to the screening in the random-phase approximation on r²SCAN's bands, its inverse range is 1.22 Å⁻¹.", "The search can still miss a lower structure. In 91 settled defects of a random sample, twelve further random starting structures at each charge that they held lowered the least energy at some Fermi level by over 0.1 eV in 11, in r²SCAN's first supercell. The median of those falls was 0.4 eV (17% of the gap), and the largest 1.9 eV. Counting unstable charges too, 27 of 424 states fell by over 0.1 eV. This record's values include no such further random structures.", "To scale any error here, 0.1 eV is 9.1% of this crystal's gap in HSE06. The tests and other runs of ours that the methods' notes cite mostly used earlier builds of the programs."], "on r²SCAN": ["Aligned by the mean electrostatic potential, HSE06's valence-band top lies 0.21 eV below r²SCAN's, and its conduction-band bottom 0.11 eV above r²SCAN's, whose gap is 0.78 eV with the supercell's settings. Unless it is said below, a deep level stays put while those edges move, so its depth changes by that edge's shift.", "With r²SCAN, VASP also relaxed the states that are stable or nearly so in a larger supercell, of 128 atoms whose images lie 15.7 Å apart, and corrected them likewise. That changed their energies by −0.02 eV at +2, 0.00 eV at +1, +0.01 eV at +1 with the electron trapped, +0.01 eV at +1 with the electron trapped in another way and −0.03 eV at 0. In that cell they and the perfect crystal were last relaxed with four k-points in place of one, which by itself changed their energies by up to 0.01 eV, except that a state with a trapped or a widely spread carrier kept one, and takes that change from a state without it. The results include those changes, while the structures are the first cell's. Any other charge takes the change of the nearest one that was repeated without a trapped carrier. Counting from the valence-band top, the first cell alone gave (+2/+1) at 0.02 eV; (+1/0) unsettled at 0.53 eV. Not all of that is settled.", "The charges' crossing (+2/0) lies 0.27 eV above the valence-band top.", "At a charge of +2, it has 4 Si at 2.50 Å and 6 Ge at 2.76 to 2.88 Å. At a charge of 0, it has 4 Si at 2.45 to 2.48 Å and 6 Ge at 2.79 to 2.84 Å. At a charge of +1 the defect has the localised electron. 30% of its orbital is on one Zn, with 6% on one Ge, 4.9 Å away. The Zn's 4 bonds to Si, of 2.50 Å, shorten by between 0.00 and 0.03 Å.", "No run was made at a negative charge, since the search stops where PBEsol shows no level of the defect's own for more electrons, so such a state isn't ruled out.", "At a charge of +1 the electron is loosely trapped. In our tests such ones came out up to 1.1 eV deeper than in HSE06, so that charge's energy and levels aren't settled. That charge may be the lowest in mid-gap, so the energy there isn't settled.", "These numbers aren't settled, and are only for information. The charges that came out stable are +2, +1 and 0. With the Fermi level at the valence-band top, the formation energy came out at 2.02 eV at a charge of +1. A localised carrier's energy is from an orbital of the distorted cell without it, and moves with its band edge from r²SCAN to HSE06. Counted from the valence-band top, the runs put the level (+2/+1) at 0.06 eV and the level (+1/0) at 0.49 eV. In mid-gap the formation energy came out at 2.51 eV.", "The chemical potentials rest on energies at 0 K in r²SCAN, by our DFT code, of the elements, the host and any competing phases, each relaxed within its symmetry and searched for lower magnetic states in small cells. Those phases were picked from lists of known and predicted crystals by earlier calculations and learned potentials' estimates, so one may have been missed. Unmeasured cells that seem to be only the host with a little of the guest weren't counted."], "on HSE06": ["Our DFT code then relaxed the perfect cell and four of the defect's structures in HSE06, on the same lattice. The perfect cell's atoms hardly moved. The valence-band top is the perfect cell's highest level, moved by HSE06's step from its k-point to the true top, and the gap of 1.1 eV is HSE06's by our DFT code.", "At each structure's end our DFT code searched for a lower electronic state, with the net spin free. The atoms were held in that search, so it can miss a state that is lower only once they have moved. For the states that count it found none more than 0.03 eV lower.", "With r²SCAN, VASP also relaxed the states that are stable or nearly so in a larger supercell, of 128 atoms whose images lie 15.7 Å apart, and corrected them likewise. That changed their energies by −0.02 eV at +2, +0.01 eV at +1 and −0.03 eV at 0. In that cell they and the perfect crystal were last relaxed with four k-points in place of one, which by itself changed their energies by up to 0.01 eV, except that a state with a trapped or a widely spread carrier kept one, and takes that change from a state without it. HSE06 wasn't run in that cell, and its energies at those charges are given the same changes. Any other charge takes the change of the nearest one that was repeated without a trapped carrier. Where its own electron is spread and not trapped, that state takes the change of the one without it.", "As the Fermi level rises through the gap, the defect's charge goes from +2 to +1, then 0. (+2/+1) lies 0.17 eV above the valence-band top and 0.92 eV below the conduction-band bottom. (+1/0) lies 0.55 eV above the valence-band top and 0.55 eV below the conduction-band bottom. No negative state was found to be stable in the gap.", "Counting from the valence-band top, the study from r²SCAN's energies, in the same gap, has (+2/+1) at 0.06 eV; (+1/0) unsettled at 0.49 eV. That study's energy at a charge of +1 isn't plain r²SCAN's, whose self-interaction tends to spread a carrier. The trapped electron's energy is taken from its orbital, as calculated in the same structure without that carrier. Not all of that study's levels are settled.", "At a charge of +2, it has 4 Si at 2.50 Å and 6 Ge at 2.78 to 2.87 Å. At a charge of +1, with one unpaired electron, it has 4 Si at 2.48 to 2.50 Å and 6 Ge at 2.79 to 2.85 Å. At a charge of 0, it has 4 Si at 2.45 to 2.48 Å and 6 Ge at 2.79 to 2.84 Å.", "The defect's own relaxation in HSE06 gained 0.01 eV at +2, 0.01 eV at +1 and 0.00 eV at 0. With self-interaction taken out, the study in r²SCAN traps an electron 1.04 eV from the conduction-band bottom, at a charge of +1. Methods can differ by half an eV or more on such a carrier, even on one structure.", "At a charge of +1 the defect can capture an electron from the conduction-band bottom, which frees 0.55 eV. The atoms then move, by 1.1 amu^½ Å in mass-weighted distance, and give 0.04 eV to phonons, so the emission peaks at 0.50 eV. They relax too little within the cell for the phonons' energy to be told from noise, but by a classical estimate the band is 0.11 eV wide at half its height at 300 K. As it came, that energy is 36 meV, for a Huang–Rhys factor of 1.2, which is only for information. The two states' parabolas cross 1.5 eV up, which is the classical barrier to capture without light. Any error in HSE06's gap passes into these energies. With so little relaxation the barrier can't be told from noise either. This hybrid's light, as it's calculated here, wasn't checked against measurement. This capture's relaxation rests on one k-point in the first supercell, and has no usable check on more. ", "No run was made at a negative charge, since the search stops where PBEsol shows no level of the defect's own for more electrons, so such a state isn't ruled out. That near the valence-band top, and at so high a charge, (+2/+1) may not lie in the gap at all, given the error of the correction for the cell's size."], "on DD-RSH-CAM": ["Our DFT code then relaxed the perfect cell and four of the defect's structures in DD-RSH-CAM, on the same lattice. The perfect cell's atoms hardly moved. The valence-band top is the perfect cell's highest level, moved by DD-RSH-CAM's step from its k-point to the true top, and the gap of 1.0 eV is DD-RSH-CAM's by our DFT code. DD-RSH-CAM's share of exact exchange falls from 100% at short range to 8% at long range, which is the inverse of the crystal's electronic permittivity, and is half way between at 0.4 Å.", "At each structure's end our DFT code searched for a lower electronic state, with the net spin free. The atoms were held in that search, so it can miss a state that is lower only once they have moved. For the states that count it found none more than 0.03 eV lower.", "With r²SCAN, VASP also relaxed the states that are stable or nearly so in a larger supercell, of 128 atoms whose images lie 15.7 Å apart, and corrected them likewise. That changed their energies by −0.02 eV at +2, +0.01 eV at +1 and −0.03 eV at 0. In that cell they and the perfect crystal were last relaxed with four k-points in place of one, which by itself changed their energies by up to 0.01 eV, except that a state with a trapped or a widely spread carrier kept one, and takes that change from a state without it. DD-RSH-CAM wasn't run in that cell, and its energies at those charges are given the same changes. Any other charge takes the change of the nearest one that was repeated without a trapped carrier. Where its own electron is spread and not trapped, that state takes the change of the one without it.", "As the Fermi level rises through the gap, the defect's charge goes from +2 to +1, then 0. (+2/+1) lies 0.18 eV above the valence-band top and 0.83 eV below the conduction-band bottom. (+1/0) lies 0.53 eV above the valence-band top and 0.47 eV below the conduction-band bottom. No negative state was found to be stable in the gap.", "Counting from the valence-band top, the study from r²SCAN's energies, in HSE06's gap of 1.1 eV, has (+2/+1) at 0.06 eV; (+1/0) unsettled at 0.49 eV. That puts (+2/+1) 1.04 eV below HSE06's conduction-band bottom. That study's energy at a charge of +1 isn't plain r²SCAN's, whose self-interaction tends to spread a carrier. The trapped electron's energy is taken from its orbital, as calculated in the same structure without that carrier. Not all of that study's levels are settled.", "At a charge of +2, it has 4 Si at 2.51 Å and 6 Ge at 2.78 to 2.87 Å. At a charge of +1, with one unpaired electron, it has 4 Si at 2.49 to 2.51 Å and 6 Ge at 2.79 to 2.85 Å. At a charge of 0, it has 4 Si at 2.48 Å and 6 Ge at 2.78 to 2.85 Å.", "The defect's own relaxation in DD-RSH-CAM gained 0.01 eV at +2, 0.02 eV at +1 and 0.01 eV at 0. With self-interaction taken out, the study in r²SCAN traps an electron 1.04 eV from the conduction-band bottom, at a charge of +1. Methods can differ by half an eV or more on such a carrier, even on one structure.", "At a charge of 0 the defect can capture a hole from the valence-band top, which frees 0.53 eV. The atoms then move, by 1.0 amu^½ Å in mass-weighted distance, and give 0.04 eV to phonons, so the emission peaks at 0.49 eV. They relax too little within the cell for the phonons' energy to be told from noise, but by a classical estimate the band is 0.11 eV wide at half its height at 300 K. As it came, that energy is 40 meV, for a Huang–Rhys factor of 1.0, which is only for information. The two states' parabolas cross 1.5 eV up, which is the classical barrier to capture without light. Any error in DD-RSH-CAM's gap passes into these energies. With so little relaxation the barrier can't be told from noise either. This hybrid's light, as it's calculated here, wasn't checked against measurement. This capture's relaxation rests on one k-point in the first supercell, and has no usable check on more. ", "No run was made at a negative charge, since the search stops where PBEsol shows no level of the defect's own for more electrons, so such a state isn't ruled out. That near the valence-band top, and at so high a charge, (+2/+1) may not lie in the gap at all, given the error of the correction for the cell's size."]}, "run_times": ["HSE06 single point, with a search for lower states, in our DFT code, 2 runs (54 to 55 atoms): 109 to 113 s each on 8 vCPUs (AMD EPYC, Intel Xeon).", "HSE06 relaxation, with a search for lower states, in our DFT code, 4 runs (54 to 55 atoms): 66 to 493 s each on 8 vCPUs (AMD EPYC, Intel Xeon).", "HSE06 band edges of the host in our DFT code (2 atoms): 5 s on 16 vCPUs (AMD EPYC).", "HSE06 relaxation, with a search for lower states, in our DFT code (55 atoms): 11 s on one H200.", "DD-RSH-CAM single point, with a search for lower states, in our DFT code, 2 runs (54 to 55 atoms): 104 to 191 s each on 8 vCPUs (AMD EPYC).", "DD-RSH-CAM relaxation, with a search for lower states, in our DFT code, 4 runs (54 to 55 atoms): 64 to 482 s each on 8 vCPUs (AMD EPYC, Intel Xeon).", "DD-RSH-CAM band edges of the host in our DFT code (2 atoms): 7 s on 16 vCPUs (AMD EPYC).", "DD-RSH-CAM relaxation, with a search for lower states, in our DFT code (55 atoms): 23 s on one H200.", "HSE06 single point of a reference in our DFT code (2 atoms): 15 s on 8 vCPUs (AMD EPYC).", "r²SCAN single point, with a search for lower states, in our DFT code, 4 runs (54 to 55 atoms): 35 to 153 s each on 8 vCPUs (AMD EPYC, Intel Xeon).", "r²SCAN single point of a reference in our DFT code (2 atoms): 3 s on 8 vCPUs (AMD EPYC)."]}